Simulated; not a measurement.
{"formula": "Rb2CaHg2Se4", "space_group": "C2/m", "property": "electric field gradients and quadrupole couplings", "method": {"name": "r²SCAN+rVV10", "program": "dft", "known_error": "These runs use's own PAW data, which differ from the ground state's."}, "notes": ["The gradients are for atoms at rest. Vzz is the tensor's principal value of largest size. A coupling is the size of eQVzz/h, for the isotope's tabulated quadrupole moment Q (Stone, IAEA, INDC(NDS)-0833, 2021). A site's number counts its element's sites in the structure's order.", "Spin–orbit coupling is left out, which can move the gradients at and beside Hg. In our tests it moved some heavy elements' by next to nothing, and Bi's in Bi₂Se₃ by over half.", "We haven't compared a gradient at Hg with measurement, so the known error doesn't cover it.", "The remaining notes are on the crystal's structure and ground state.", "The gap in r²SCAN+rVV10 is typically 20 to 30% too narrow, by our tests.", "With spin–orbit coupling a gap in r²SCAN+rVV10 is usually too narrow, so it needn't be nearer the real one than the gap without."], "caution": "Some of these results are doubtful; see the notes after them.", "values": {"sites": {"Rb": {"Vzz_1e21_V_per_m2": -0.98, "asymmetry": 0.37, "isotope": "87Rb", "quadrupole_coupling_size_MHz": 3.15, "highest_NQR_line_MHz": 1.61}, "Ca": {"Vzz_1e21_V_per_m2": 3.25, "asymmetry": 0.17, "isotope": "43Ca", "quadrupole_coupling_size_MHz": 3.21, "highest_NQR_line_MHz": 0.686}, "Hg": {"Vzz_1e21_V_per_m2": 19.2, "asymmetry": 0.91, "Vzz_axis": "at 78° to its shortest bond (to Se)", "isotope": "201Hg", "quadrupole_coupling_size_MHz": 180, "highest_NQR_line_MHz": 102}, "Se1": {"Vzz_1e21_V_per_m2": -12.9, "asymmetry": 0.61}, "Se2": {"Vzz_1e21_V_per_m2": 31.4, "asymmetry": 0.1}}}, "structure": {"cell": {"a": 16.236, "b": 4.316, "c": 8.072, "beta": 108.82}, "sites": [["Rb", "4i", 0.1258, 0, 0.5594], ["Ca", "2a", 0, 0, 0], ["Hg", "4i", 0.3353, 0, 0.0163], ["Se", "4i", 0.2057, 0, 0.1949], ["Se", "4i", 0.489, 0, 0.2434]], "relaxed_in": "r²SCAN+rVV10", "starting_structure": "a calculated one from the Alexandria database"}, "ground_state": {"method": "r²SCAN+rVV10", "program": "dft", "energy_above_hull_meV_per_atom": 16, "magnetic_order": "none"}, "notes_on_the_results": {"notes": ["Where the asymmetry is near 1, Vzz's sign and axis say little."]}, "run_times": {"this_property": ["r²SCAN+rVV10 single point with electric field gradients (9 atoms, 160 k-points): 42 s on 4 vCPUs (Intel Xeon)."]}}